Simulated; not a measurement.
{"material": "amorphous SiO₂/largely crystalline HfO₂ with an oxide layer of 75% Pb and 25% Ta", "family": "dipole layers between amorphous silica and largely crystalline hafnia", "design": {"dopant": "Pb", "codopant": "Ta", "share": 25}, "added_cations_1e14_per_cm2": {"Pb": 5.44, "Ta": 1.81}, "method": "Learned potentials made this structure. NEP89 quenched the two films, and PET-MAD relaxed them, and then, with every mass set to 25 u, melted the middle of the stack at 5000 K, held it at 3200 K for 4.5 ps, cooled it to 1400 K in 9 ps and then to 100 K, and relaxed it. r²SCAN at 500 eV (PAW, Γ point, dipole correction) then relaxed it for up to 12 steps, towards 0.12 eV/Å. Atoms tagged 0 stayed where the potentials put them, and those tagged 2 moved as one body. The undoped stacks' and crystalline oxides' values were calculated beforehand in the DFT code, with the same PAW files. A threshold shift is the vacuum step of a blank, which is the same stack with a layer of HfO₂, less this stack's.", "check_against_measurements": "This method missed its check: for six elements, differences between mean shifts were 0.32 V off, where 0.25 was allowed and predicting no change gives 0.44. That supports a large change's direction, and not its size. The other quantities are unchecked. No measured shift was compared for Pb.", "limits": "There is no silicon channel, gate metal or fixed charge, and the layer was put at the interface by hand. The potentials have no explicit long-range electrostatics. PET-MAD's energies favour large dipoles more than r²SCAN's do, so it probably exaggerates differences between layers. The slab's free faces can set its gap. The melt's height is fixed by an assumed volume for each oxide, which the added thickness mostly repeats.", "note": "This is one small glass. Its step scatters from glass to glass by 0.6 to 1.2 V, depending on the layer, so only the mean of many is a prediction. A state's shares are as the DFT code divides it among the atoms, and another division would give other shares.", "zero_of_the_shifts": "The blank only adds HfO₂ to HfO₂, which should shift nothing, yet its vacuum step lies 0.26 ± 0.05 V from that of the stack with no layer, for an unknown cause. So the zero of these shifts is unsure by about that much, and those from the blank were mostly more negative than the measured ones.", "threshold_shift_of_all_cells_V": {"mean": -0.718, "standard_error": 0.073, "cells": 128, "mean_from_the_stack_with_no_layer": -0.453}, "r2SCAN": {"vacuum_step_hafnia_less_silica_eV": -0.972, "slab_gap_eV": 3.737, "highest_filled_state_shares": {"Si": 0.04, "O": 0.75, "Hf": 0.0, "Pb": 0.2, "Ta": 0.0}, "lowest_empty_state_shares": {"Si": 0.0, "O": 0.36, "Hf": 0.13, "Pb": 0.46, "Ta": 0.05}, "threshold_shift_V": -0.629, "largest_force_left_eV_per_angstrom": 0.072, "dopants": {"Pb": {"effective_coordination_number": 3.13, "oxygen_bond_angstrom": 2.309, "share_of_its_oxygens_on_Si": 0.5, "share_of_its_oxygens_on_Hf": 0.39}, "Ta": {"effective_coordination_number": 4.83, "oxygen_bond_angstrom": 1.93, "share_of_its_oxygens_on_Si": 0.0, "share_of_its_oxygens_on_Hf": 0.73}}, "Si_O_Si_bridges": 45, "oxygens_on_one_Si": 6, "O_O_bonds": 0}, "structure_from_the_learned_potentials": {"cell_angstrom": [10.5, 10.5, 30.0], "elements": "Si Si Si Si O Si O O O O O O O O Si O Si O O O O Si Si O Si O Si Si O Si O Si O O Si O O Si Si O Si O O O Si O Si O O O O O O O O Si O O O Si O O O O O O Si O O O Si O O O O Hf Hf Hf O O Hf O Hf O Hf O O Hf O O Hf Hf O O Hf Hf O O Hf Hf O O O O Hf O O Hf O Hf O O Hf O O O O O O O Hf O O O O Hf Hf O O O O O Hf Hf O O O O O O O O Hf Hf O Pb O O O Pb Ta O O O O Pb Ta O O Pb Pb O Pb", "tags": "1011010101001010100110011001000000101001000111001101111100101101010111101222222221111221111221211111112211122121212122121112112122111222121222221111111111111111111", "positions_angstrom": [[5.26, 9.691, 12.033], [0.029, 0.477, 6.416], [3.16, 1.213, 12.777], [1.431, 1.019, 10.083], [0.359, 4.674, 5.777], [9.48, 2.595, 11.225], [9.82, 3.483, 7.799], [8.813, 1.309, 11.986], [0.684, 6.24, 7.987], [6.876, 9.958, 12.097], [0.181, 1.954, 5.765], [3.672, 9.9, 8.069], [9.979, 7.553, 10.209], [10.15, 7.222, 5.788], [4.866, 3.751, 9.72], [7.643, 7.976, 5.866], [10.286, 6.206, 9.326], [6.54, 6.491, 7.664], [8.519, 3.264, 5.496], [6.224, 9.833, 8.253], [2.892, 7.367, 14.26], [5.299, 6.483, 8.676], [2.772, 0.63, 7.467], [2.152, 0.691, 13.932], [8.375, 10.269, 11.631], [7.267, 3.893, 7.719], [9.726, 9.904, 8.937], [3.356, 4.262, 12.294], [4.418, 3.445, 8.168], [9.18, 8.419, 6.293], [9.658, 9.838, 5.617], [4.358, 3.107, 6.598], [4.987, 6.878, 5.586], [2.139, 1.494, 8.695], [0.409, 5.059, 11.954], [1.559, 10.446, 6.625], [4.855, 8.2, 12.58], [0.732, 6.16, 6.357], [6.57, 6.749, 6.076], [4.995, 7.843, 9.439], [3.713, 6.039, 6.248], [9.44, 8.628, 7.912], [3.912, 6.239, 7.852], [5.737, 2.508, 10.186], [4.914, 9.406, 9.028], [4.268, 5.502, 12.87], [8.556, 4.02, 8.674], [9.779, 0.637, 7.861], [4.528, 0.334, 12.928], [10.385, 6.496, 12.538], [2.232, 6.563, 5.855], [0.335, 2.128, 10.504], [5.566, 5.244, 9.691], [9.399, 9.122, 12.201], [8.485, 3.163, 10.052], [9.342, 7.526, 11.741], [7.074, 5.351, 5.426], [8.817, 5.601, 8.997], [9.813, 3.848, 12.224], [9.993, 3.36, 6.188], [0.562, 5.205, 10.348], [2.46, 0.929, 11.322], [3.708, 4.437, 5.9], [0.631, 10.101, 9.771], [3.584, 1.677, 6.509], [1.811, 4.676, 12.616], [7.146, 3.866, 6.094], [3.578, 4.003, 10.716], [4.768, 10.027, 10.527], [8.5, 10.187, 9.979], [4.309, 7.016, 13.604], [5.812, 2.971, 5.864], [0.824, 5.71, 20.886], [0.747, 6.672, 24.522], [7.751, 6.671, 24.514], [4.25, 0.053, 23.044], [6.0, 2.717, 24.144], [7.75, 0.054, 23.046], [6.0, 4.188, 22.752], [9.502, 6.716, 22.559], [9.499, 2.717, 24.151], [8.131, 8.198, 20.688], [4.163, 9.213, 18.963], [7.655, 0.354, 20.786], [0.844, 8.916, 18.004], [6.001, 6.715, 22.559], [9.5, 4.188, 22.76], [4.54, 4.269, 19.19], [0.031, 8.281, 19.903], [6.344, 8.531, 18.787], [5.905, 7.437, 16.678], [7.75, 5.302, 23.041], [7.746, 3.865, 24.572], [5.798, 0.545, 18.496], [0.75, 5.304, 23.047], [7.479, 4.733, 18.68], [3.899, 2.496, 19.83], [1.314, 9.913, 16.335], [9.555, 6.619, 20.428], [2.333, 1.255, 20.251], [7.442, 5.983, 16.905], [7.719, 5.594, 20.756], [2.496, 1.468, 22.562], [2.499, 9.441, 22.76], [9.441, 9.852, 20.578], [0.761, 0.115, 21.007], [6.398, 3.324, 19.952], [0.748, 0.055, 23.047], [6.002, 1.465, 22.561], [6.295, 7.242, 20.468], [2.496, 6.719, 22.563], [10.302, 5.041, 16.151], [4.25, 5.303, 23.043], [0.819, 7.287, 16.81], [4.252, 6.67, 24.517], [9.216, 5.94, 18.618], [9.499, 9.439, 22.755], [4.251, 3.862, 24.57], [4.255, 0.174, 20.839], [6.001, 9.437, 22.755], [5.884, 1.448, 20.345], [9.766, 0.041, 18.7], [8.811, 7.09, 14.89], [0.749, 1.422, 24.522], [7.876, 6.952, 11.912], [7.716, 9.774, 17.775], [2.5, 2.716, 24.147], [8.173, 1.124, 17.085], [7.748, 9.113, 24.572], [0.747, 9.114, 24.572], [4.374, 7.904, 20.505], [2.387, 8.015, 19.019], [2.645, 6.519, 20.327], [2.498, 7.967, 24.148], [4.25, 9.112, 24.571], [0.75, 3.865, 24.574], [8.837, 3.318, 18.411], [7.75, 1.422, 24.521], [4.203, 5.307, 20.945], [4.249, 1.42, 24.516], [2.5, 4.189, 22.758], [9.499, 1.468, 22.565], [6.0, 7.965, 24.144], [9.499, 7.966, 24.145], [2.865, 5.271, 18.696], [7.524, 5.712, 13.687], [5.472, 6.834, 14.772], [0.899, 2.191, 19.173], [3.551, 2.8, 13.028], [6.908, 1.34, 8.616], [9.362, 6.57, 16.579], [6.828, 9.086, 16.205], [0.364, 2.163, 16.405], [2.534, 10.494, 18.711], [9.233, 8.457, 17.456], [6.076, 1.882, 16.553], [9.943, 1.925, 17.948], [5.808, 6.005, 18.938], [5.771, 3.83, 17.552], [1.199, 8.912, 14.29], [2.002, 5.473, 16.337], [4.232, 8.293, 17.202], [2.387, 1.291, 16.125]]}, "structure_after_r2SCAN": {"cell_angstrom": [10.5, 10.5, 30.0], "elements": "Si Si Si Si O Si O O O O O O O O Si O Si O O O O Si Si O Si O Si Si O Si O Si O O Si O O Si Si O Si O O O Si O Si O O O O O O O O Si O O O Si O O O O O O Si O O O Si O O O O Hf Hf Hf O O Hf O Hf O Hf O O Hf O O Hf Hf O O Hf Hf O O Hf Hf O O O O Hf O O Hf O Hf O O Hf O O O O O O O Hf O O O O Hf Hf O O O O O Hf Hf O O O O O O O O Hf Hf O Pb O O O Pb Ta O O O O Pb Ta O O Pb Pb O Pb", "tags": "1011010101001010100110011001000000101001000111001101111100101101010111101222222221111221111221211111112211122121212122121112112122111222121222221111111111111111111", "positions_angstrom": [[5.294, 9.76, 11.95], [0.029, 0.477, 6.416], [3.222, 1.299, 12.672], [1.426, 1.024, 10.07], [0.359, 4.674, 5.777], [9.478, 2.594, 11.219], [9.82, 3.483, 7.799], [8.819, 1.307, 11.98], [0.684, 6.24, 7.987], [6.902, 9.969, 12.12], [0.181, 1.954, 5.765], [3.672, 9.9, 8.069], [10.013, 7.565, 10.19], [10.15, 7.222, 5.788], [4.814, 3.786, 9.721], [7.643, 7.976, 5.866], [10.29, 6.205, 9.326], [6.54, 6.491, 7.664], [8.519, 3.264, 5.496], [6.241, 9.831, 8.107], [2.824, 7.469, 14.082], [5.299, 6.483, 8.676], [2.772, 0.63, 7.467], [2.192, 0.841, 13.82], [8.39, 10.266, 11.624], [7.267, 3.893, 7.719], [9.726, 9.904, 8.937], [3.31, 4.334, 12.202], [4.418, 3.445, 8.168], [9.18, 8.419, 6.293], [9.658, 9.838, 5.617], [4.358, 3.107, 6.598], [4.987, 6.878, 5.586], [2.139, 1.494, 8.695], [0.368, 5.059, 11.954], [1.559, 10.446, 6.625], [4.795, 8.283, 12.419], [0.732, 6.16, 6.357], [6.57, 6.749, 6.076], [5.014, 7.866, 9.408], [3.713, 6.039, 6.248], [9.44, 8.628, 7.912], [3.912, 6.239, 7.852], [5.655, 2.558, 10.264], [4.967, 9.411, 8.946], [4.202, 5.601, 12.721], [8.556, 4.02, 8.674], [9.779, 0.637, 7.861], [4.572, 0.409, 12.835], [10.348, 6.495, 12.517], [2.232, 6.563, 5.855], [0.345, 2.134, 10.519], [5.555, 5.253, 9.695], [9.413, 9.121, 12.177], [8.48, 3.135, 10.033], [9.328, 7.528, 11.705], [7.074, 5.351, 5.426], [8.817, 5.601, 8.997], [9.78, 3.846, 12.218], [9.993, 3.36, 6.188], [0.544, 5.188, 10.348], [2.519, 0.931, 11.244], [3.708, 4.437, 5.9], [0.625, 10.105, 9.779], [3.584, 1.677, 6.509], [1.772, 4.673, 12.622], [7.146, 3.866, 6.094], [3.468, 4.088, 10.616], [4.927, 10.121, 10.415], [8.49, 10.186, 9.971], [4.249, 7.113, 13.443], [5.812, 2.971, 5.864], [0.771, 5.969, 20.504], [0.692, 6.938, 24.132], [7.696, 6.938, 24.125], [4.195, 0.319, 22.654], [5.944, 2.984, 23.755], [7.695, 0.321, 22.656], [5.945, 4.454, 22.362], [9.447, 6.983, 22.169], [9.444, 2.983, 23.761], [8.055, 8.436, 20.317], [4.118, 9.455, 18.591], [7.577, 0.61, 20.397], [0.769, 9.157, 17.672], [5.946, 6.982, 22.169], [9.446, 4.455, 22.371], [4.486, 4.511, 18.805], [-0.048, 8.536, 19.55], [6.288, 8.762, 18.43], [5.86, 7.573, 16.485], [7.695, 5.569, 22.652], [7.691, 4.131, 24.182], [5.708, 0.758, 18.12], [0.695, 5.571, 22.657], [7.446, 4.929, 18.307], [3.827, 2.756, 19.452], [1.151, 10.286, 16.085], [9.499, 6.863, 20.046], [2.263, 1.497, 19.841], [7.442, 6.1, 16.514], [7.658, 5.831, 20.368], [2.442, 1.735, 22.172], [2.444, 9.707, 22.371], [9.362, 10.11, 20.194], [0.692, 0.389, 20.609], [6.346, 3.56, 19.574], [0.693, 0.321, 22.658], [5.947, 1.732, 22.172], [6.233, 7.464, 20.096], [2.441, 6.986, 22.174], [10.349, 5.344, 15.7], [4.195, 5.57, 22.653], [0.798, 7.59, 16.414], [4.196, 6.936, 24.127], [9.183, 6.155, 18.242], [9.444, 9.706, 22.366], [4.196, 4.129, 24.18], [4.189, 0.431, 20.46], [5.946, 9.704, 22.365], [5.815, 1.688, 19.961], [9.66, 0.27, 18.314], [8.688, 7.319, 14.578], [0.694, 1.689, 24.132], [7.852, 6.972, 11.76], [7.639, 9.985, 17.386], [2.445, 2.983, 23.758], [8.053, 1.345, 16.694], [7.693, 9.38, 24.182], [0.692, 9.381, 24.183], [4.328, 8.151, 20.131], [2.312, 8.285, 18.695], [2.602, 6.768, 19.946], [2.444, 8.234, 23.759], [4.195, 9.378, 24.181], [0.695, 4.132, 24.185], [8.803, 3.538, 18.007], [7.695, 1.689, 24.131], [4.212, 5.582, 20.548], [4.194, 1.687, 24.126], [2.445, 4.456, 22.368], [9.444, 1.734, 22.175], [5.945, 8.232, 23.755], [9.444, 8.233, 23.755], [2.84, 5.54, 18.329], [7.414, 5.786, 13.572], [5.407, 6.911, 14.592], [0.855, 2.354, 18.644], [3.618, 2.883, 12.904], [6.816, 1.36, 8.701], [9.342, 6.796, 16.225], [6.756, 9.219, 15.873], [0.19, 2.437, 15.909], [2.525, 10.741, 18.328], [9.174, 8.664, 17.108], [5.941, 2.083, 16.155], [9.836, 2.127, 17.475], [5.778, 6.271, 18.485], [5.711, 4.031, 17.18], [1.172, 9.153, 14.116], [2.053, 5.799, 15.878], [4.163, 8.45, 16.878], [2.267, 1.664, 15.933]]}, "run_times": ["melt and quench of 2 cells with the learned potential PET-MAD, 64 runs (163 atoms): 2,686 to 6,185 s each on 4 vCPUs (AMD EPYC).", "r²SCAN relaxation, 128 runs (163 atoms): 104 to 767 s each on 16 vCPUs (AMD EPYC, Intel Xeon).", "HSE06 single point, 4 runs (163 atoms): 394 to 766 s each on 16 vCPUs (AMD EPYC, Intel Xeon)."]}